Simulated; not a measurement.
{"formula": "Al2SbAs", "space_group": "P-4m2", "property": "band gap", "method": {"name": "HSE06, without phonons or spin–orbit coupling, but for the values that name the coupling", "program": "dft", "known_error": "In our tests on 150 semiconductors to which it gave 1 to 4 eV, HSE06 missed the measured gap by 0.3 eV on average, and was up to about 1 eV too narrow in ionic ones."}, "notes": ["The change that spin–orbit coupling makes to the gap is from HSE06 made self-consistent with it.", "In our tests on 16 gaps under 4 eV, HSE06 with the coupling was 0.2 eV narrower than measured on average, and it can be 1 eV narrower in an ionic crystal."], "values": {"band_gap_eV": 1.33, "gap_type": "direct", "valence_top_at": "Γ", "conduction_bottom_at": "Γ", "least_direct_gap_eV": 1.33, "band_gap_with_spin_orbit_eV": 1.14, "least_direct_gap_with_spin_orbit_eV": 1.14}, "structure": {"cell": {"a": 4.178, "c": 5.918}, "sites": [["Al", "2g", 0, 0.5, 0.2691], ["Sb", "1a", 0, 0, 0], ["As", "1c", 0.5, 0.5, 0.5]], "relaxed_in": "r²SCAN+rVV10", "starting_structure": "a calculated one from the Open Quantum Materials Database"}, "ground_state": {"method": "r²SCAN+rVV10", "program": "dft", "energy_above_hull_meV_per_atom": 37, "band_gap_eV": 1.04, "band_gap_with_spin_orbit_eV": 0.86, "magnetic_order": "none"}, "run_times": {"this_property": ["HSE06 single point with band energies (4 atoms, 245 k-points, bands at 4 k-points): 50 s on 16 vCPUs (Intel Xeon).", "HSE06 single point (4 atoms, 32 k-points): 8 s on 16 vCPUs (AMD EPYC).", "HSE06+SOC single point (4 atoms, 32 k-points): 32 s on 16 vCPUs (AMD EPYC).", "Together these used 24 vCPU-minutes."]}}